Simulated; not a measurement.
{"formula": "Ba2Ir2Ga5", "space_group": "P4/mmm", "property": "relaxed structure and formation energy", "method": {"name": "r²SCAN", "program": "dft", "known_error": "On alloys and other crystals with few anions or none in our tests, it missed measured formation enthalpies by 0.05 eV per atom and volumes by 1.5% on average. Its competing phases and elements may have used any of our builds. Put on one zero, their energies agreed within 0.13 meV per atom in nine of ten, but about one magnetic run in fifty ended in another state."}, "notes": ["A learned potential took the relaxation's first steps, and DFT finished it. No distortion of lower symmetry was looked for, except any that an order of spins or orbitals brings, so the crystal may be unstable against one.", "The values with spin–orbit coupling rest on a further run, with no atom moved. All the others leave it out.", "The hull is built from a list of measured and predicted phases of these elements, in the same method. Most of those were relaxed by a learned potential and then loosely by DFT, which in a few left the potential's cell as it was.", "In our tests the cohesive energies of 22 transition metals missed by 0.4 eV per atom on average, and a compound carries its elements' errors in proportion.", "The states at the Fermi level are averaged over about 0.1 eV.", "A label such as Ba1 counts that element's sites, in the structure's order.", "The formation energy is relative to bcc Ba, fcc Ir and α-Ga.", "Our list of phases has no other structure of this formula, so none was compared."], "values": {"formation_energy_eV_per_atom": -0.557, "energy_above_hull_meV_per_atom": 56, "cohesive_energy_eV_per_atom": 4.17, "band_gap_eV": 0.0, "states_at_fermi_level_per_eV_per_atom": 0.55, "unenhanced_sommerfeld_coefficient_mJ_per_K2_per_mol_of_atoms": 1.3, "density_g_per_cm3": 7.15, "volume_Å3_per_atom": 26.01, "magnetic_order": "none", "formation_energy_with_spin_orbit_eV_per_atom": -0.553, "band_gap_with_spin_orbit_eV": 0.0, "states_at_fermi_level_with_spin_orbit_per_eV_per_atom": 0.56, "dimensions_of_bonding": 3, "is_polar": false, "nearest_neighbours_Å": {"Ir–Ga": 2.33, "Ba–Ga": 3.36}, "neighbours": {"Ba1": "12 Ga (4 at 3.36 and 8 at 3.56 Å)", "Ba2": "8 Ga at 3.48 Å", "Ir": "5 Ga (1 at 2.33 and 4 at 2.40 Å) [square pyramid]", "Ga1": "2 Ir at 2.33 Å (180° apart) and 4 Ba at 3.36 Å", "Ga2": "2 Ir at 2.40 Å (165° apart), 6 Ga (4 at 3.36 and 2 at 3.56 Å) and 4 Ba (2 at 3.48 and 2 at 3.56 Å)"}, "lowest_mixture_of_other_formulas": [{"formula": "BaIr2Ga3", "space_group": "Cmcm", "share_of_atoms": 0.667, "formation_energy_eV_per_atom": -0.632, "structure_is_from": "OQMD"}, {"formula": "BaGa2", "space_group": "P6/mmm", "share_of_atoms": 0.333, "formation_energy_eV_per_atom": -0.577, "structure_is_from": "the Materials Project"}], "energy_above_that_mixture_meV_per_atom": 56}, "structure": {"cell": {"a": 4.749, "c": 10.38}, "sites": [["Ba", "1a", 0, 0, 0], ["Ba", "1b", 0, 0, 0.5], ["Ir", "2h", 0.5, 0.5, 0.2247], ["Ga", "1c", 0.5, 0.5, 0], ["Ga", "4i", 0, 0.5, 0.2555]], "relaxed_in": "r²SCAN", "before_relaxation": {"source": "a calculated one from the Alexandria database", "space_group": "P4/mmm", "cell": {"a": 4.797, "c": 10.429}, "sites": [["Ba", "1a", 0, 0, 0], ["Ba", "1b", 0, 0, 0.5], ["Ir", "2h", 0.5, 0.5, 0.2259], ["Ga", "1c", 0.5, 0.5, 0], ["Ga", "4i", 0, 0.5, 0.2575]]}}, "notes_on_the_results": {"notes": ["No lower state came from starting with parallel or opposed spins."]}, "run_times": {"relaxation_and_ground_state": ["The learned potential PET-MAD, first guess at the structure, which DFT may not use (9 atoms): 11 s on 4 vCPUs (Intel Xeon).", "r²SCAN single point, 10 runs: from 9 s (9 atoms, 144 k-points, light settings) to 37 s (18 atoms, 72 k-points, spin-polarised, light settings) on 4 vCPUs (AMD EPYC), summing to 3.4 min.", "r²SCAN relaxation (9 atoms, 192 k-points, 5 steps): 9 s on 16 vCPUs (AMD EPYC).", "r²SCAN single point with band energies (9 atoms, 196 k-points, bands at 121 k-points): 13 s on 16 vCPUs (AMD EPYC).", "r²SCAN single point with density of states (9 atoms, 72 k-points, 576-point k-mesh for the density of states): 36 s on 4 vCPUs (Intel Xeon).", "r²SCAN+SOC single point with density of states (9 atoms, 72 k-points, 576-point k-mesh for the density of states): 20 s on 16 vCPUs (AMD EPYC).", "Together these used 28 vCPU-minutes."]}}